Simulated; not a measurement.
{"formula": "RhAuSb6", "space_group": "C2/m", "property": "electric field gradients and quadrupole couplings", "method": {"name": "r²SCAN+rVV10", "program": "dft", "known_error": "These runs use's own PAW data, which differ from the ground state's."}, "notes": ["The gradients are for atoms at rest. Vzz is the tensor's principal value of largest size. A coupling is the size of eQVzz/h, for the isotope's tabulated quadrupole moment Q (Stone, IAEA, INDC(NDS)-0833, 2021). A site's number counts its element's sites in the structure's order.", "Spin–orbit coupling is left out, which can move the gradients at and beside Au and Sb. In our tests it moved some heavy elements' by next to nothing, and Bi's in Bi₂Se₃ by over half."], "caution": "Some of these results are doubtful; see the notes after them.", "structure": {"cell": {"a": 13.35, "b": 9.442, "c": 9.512, "beta": 134.32}, "sites": [["Rh", "4e", 0.25, 0.25, 0], ["Au", "4f", 0.25, 0.25, 0.5], ["Sb", "4i", 0.1443, 0, 0.2959], ["Sb", "4i", 0.1643, 0, 0.0106], ["Sb", "8j", 0.0093, 0.3474, 0.8554], ["Sb", "8j", 0.1515, 0.155, 0.6619]], "relaxed_in": "r²SCAN+rVV10", "starting_structure": "a calculated one from the Alexandria database"}, "values": {"sites": {"Rh": {"Vzz_1e21_V_per_m2": -1.42, "asymmetry": 0.82}, "Au": {"Vzz_1e21_V_per_m2": 2.1, "asymmetry": 0.46, "Vzz_axis": "at 69° to its shortest bond (to Sb)", "isotope": "197Au", "quadrupole_coupling_size_MHz": 27.8, "highest_NQR_line_MHz": 14.4}, "Sb1": {"Vzz_1e21_V_per_m2": -4.18, "asymmetry": 0.49, "isotope": "121Sb", "quadrupole_coupling_size_MHz": 54.9, "highest_NQR_line_MHz": 15.8}, "Sb2": {"Vzz_1e21_V_per_m2": -19.8, "asymmetry": 0.76, "isotope": "121Sb", "quadrupole_coupling_size_MHz": 260, "highest_NQR_line_MHz": 71.5}, "Sb3": {"Vzz_1e21_V_per_m2": -12.9, "asymmetry": 0.58, "isotope": "121Sb", "quadrupole_coupling_size_MHz": 169, "highest_NQR_line_MHz": 47.9}, "Sb4": {"Vzz_1e21_V_per_m2": -11.3, "asymmetry": 0.71, "isotope": "121Sb", "quadrupole_coupling_size_MHz": 149, "highest_NQR_line_MHz": 41.3}}}, "ground_state": {"method": "r²SCAN+rVV10", "program": "dft", "energy_above_hull_meV_per_atom": 80, "magnetic_order": "none"}, "notes_on_the_results": {"notes": ["At Au, a coarser mesh of k-points changes the gradient by 8%.", "By Löwdin's projections in the DFT code, Au's d orbitals hold 9.56 electrons, and dxy + dx²−y² − (dxz + dyz)/2 − dz² is −0.04, with z along the axis of Vzz. These counts move charge from anions to cations, so they compare only between sites with like neighbours, and to about 0.03 electron. A positive imbalance makes Vzz more positive, but uneven p orbitals, which aren't counted, often outweigh it.", "The gradient at Au is less sure than the known error says. Those of linear gold(I) were 11 to 38% too small, and those of square-planar gold(III) up to 1.9 mm/s off, most of all where the measured one is near zero.", "At Rh, Sb1, Sb2, Sb3 and Sb4, a coarser mesh of k-points may change the gradient by up to a quarter, or by 0.04 × 10²¹ V/m² where it is small.", "Where the asymmetry is near 1, Vzz's sign and axis say little."]}, "run_times": {"this_property": ["r²SCAN+rVV10 single point with electric field gradients (16 atoms, 500 k-points): 60 s on 16 vCPUs (Intel Xeon).", "r²SCAN+rVV10 single point with electric field gradients on a coarser k-mesh as a check (16 atoms, 6×6×6 k-mesh): 65 s on 4 vCPUs (Intel Xeon).", "r²SCAN+rVV10 single point (16 atoms, 6×6×6 k-mesh): 19 s on 16 vCPUs (AMD EPYC).", "Together these used 25 vCPU-minutes."]}}